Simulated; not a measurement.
{"formula": "C15H11Br2MnN3", "space_group": "C2/c", "property": "band gap", "method": {"name": "HSE06, without phonons or spin–orbit coupling", "program": "dft", "known_error": "We have no test on such magnets, and in our tests on 44 magnetic insulators of 3d metals HSE06 missed the measured gap by 0.7 eV on average."}, "notes": ["Excitations within a partly filled d shell can absorb light far below this gap.", "Coordinates of k are in the reciprocal axes of the conventional cell.", "The remaining notes are on the crystal's structure and ground state.", "r²SCAN+rVV10 can choose the wrong magnetic order, or give one to a crystal that really has none."], "caution": "The crystal's structure or ground state is in some doubt; see the notes after the results.", "values": {"band_gap_eV": 2.78, "gap_type": "direct", "valence_top_at": "zone-boundary point k = (1, 0, 0)", "conduction_bottom_at": "zone-boundary point k = (1, 0, 0)", "least_direct_gap_eV": 2.78}, "structure": {"cell": {"a": 16.834, "b": 9.374, "c": 11.434, "beta": 127.38}, "sites": [["Mn", "4e", 0, 0.2458, 0.25], ["C", "4e", 0, 0.72, 0.25], ["C", "8f", 0.0496, 0.0574, 0.7105], ["C", "8f", 0.0499, 0.206, 0.707], ["C", "8f", 0.1019, 0.0348, 0.1724], ["C", "8f", 0.1362, 0.2672, 0.149], ["C", "8f", 0.1575, 0.0181, 0.6289], ["C", "8f", 0.1938, 0.2226, 0.1062], ["C", "8f", 0.2048, 0.0775, 0.0966], ["N", "4e", 0, 0.0131, 0.25], ["N", "8f", 0.0919, 0.176, 0.1819], ["H", "4e", 0, 0.6045, 0.25], ["H", "8f", 0.087, 0.2633, 0.6703], ["H", "8f", 0.124, 0.3798, 0.1551], ["H", "8f", 0.1633, 0.1317, 0.6182], ["H", "8f", 0.2275, 0.3019, 0.08], ["H", "8f", 0.2493, 0.0369, 0.0642], ["Br", "8f", 0.1251, 0.3901, 0.4733]], "relaxed_in": "r²SCAN+rVV10", "starting_structure": "a measured one from the Crystallography Open Database"}, "ground_state": {"method": "r²SCAN+rVV10", "program": "dft", "energy_above_hull_meV_per_atom": 187, "band_gap_eV": 1.32, "magnetic_order": "antiferromagnetic", "kind_of_order_is_decided_in_this_method": false}, "notes_on_the_results": {"notes": ["The valence bands are as high at the zone-boundary point k = (1, 0, −0.5), to within 0.01 eV.", "The remaining notes are on the crystal's structure and ground state.", "Its volume ends 5% smaller than in the measured structure from which it began. The calculation leaves out thermal and zero-point expansion.", "The magnetic order is undecided, since the lowest states are too close to rank with confidence.", "The gap depends on the order: in r²SCAN+rVV10 and on the same k-points, another state, with a net moment of 5.0 μB per formula unit, has a gap that is 0.09 eV narrower."]}, "run_times": {"this_property": ["HSE06 single point with band energies (64 atoms, 16 k-points, bands at 4 k-points, spin-polarised): 3.8 min on 32 vCPUs (Intel Xeon)."]}}